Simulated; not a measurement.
{"formula": "RhSb3", "space_group": "Im-3", "property": "relaxed structure and ground state", "method": {"name": "vdW-DF2", "program": "VASP 6.6.1", "in_general": "The crystal is relaxed with density functional theory in VASP, a plane-wave PAW code, using vdW-DF2, a nonlocal van der Waals functional, with spin. DFT starts from a learned potential's guess (PET-MAD or PET-OMat) where that lies near the starting structure, and from the starting structure too where the guess goes far. A few collinear magnetic orders are tried wherever a moment survives, and the relaxation keeps the starting symmetry unless such an order lowers it. All this is at 0 K, for perfectly ordered crystals, without zero-point energy, spin–orbit coupling or a Hubbard U. VASP gives the energies, forces and stresses, and our own optimiser moves the atoms and the cell, with the stress corrected for the finite cutoff."}, "structure": {"cell": {"a": 9.71}, "sites": [["Rh", "8c", 0.25, 0.25, 0.25], ["Sb", "24g", 0, 0.1534, 0.3394]], "relaxed_in": "vdW-DF2", "starting_structure": "a measured one from the Crystallography Open Database", "before_relaxation": {"space_group": "Im-3", "cell": {"a": 9.232}, "sites": [["Rh", "8c", 0.25, 0.25, 0.25], ["Sb", "24g", 0, 0.1517, 0.342]]}}, "values": {"volume_Å3_per_atom": 28.61, "density_g_per_cm3": 6.79, "formation_energy_eV_per_atom": -0.24, "band_gap_eV": 0.0, "magnetic_order": "none"}, "measured": ["Measured at an unlisted temperature: a = 9.232 Å (Acta Chemica Scandinavica A 28, 99, 1974; COD 9015265). The relaxed volume is 16.4% larger. In the measured cell, the relaxed fractional coordinates put every atom within 0.03 Å of its measured place."], "notes_on_the_results": {"notes": ["Relaxed RhSb₃: space group Im-3, 16 atoms in the primitive cell, 28.61 Å³ per atom, 6.79 g/cm³", "Neighbours: Rh has 6 Sb at 2.74 Å [octahedron, angles 85 to 95°]. Sb has 2 Rh at 2.74 Å and 2 Sb at 2.98 and 3.12 Å.", "Formation energy: −0.240 eV per atom, from fcc Rh (space group Fm-3m) and rhombohedral Sb (space group R-3m).", "Magnetism: no moments survive from a start with parallel spins.", "Band gap (vdW-DF2): none, as the valence and conduction bands overlap, by at least 0.16 eV. The density of states at the Fermi level, averaged over about 0.1 eV, is under 0.02 per eV per atom."]}, "run_times": {"this_calculation": ["VASP, vdW-DF2 single point, 2 runs (16 atoms): 92 s (3×3×3 k-mesh, spin-polarised, light settings) and 3.9 min (5×5×5 k-mesh) on 32 vCPUs (AMD EPYC).", "The learned potential PET-OMat, finite-difference Hessian to precondition DFT's relaxation (16 atoms): 14 s on 4 vCPUs (AMD EPYC).", "VASP, vdW-DF2 relaxation (16 atoms, 4×4×4 k-mesh, 4 steps): 9.4 min on 32 vCPUs (AMD EPYC).", "VASP, vdW-DF2 single point with band energies (16 atoms, 5×5×5 k-mesh, bands at 89 k-points): 21 min on 32 vCPUs (AMD EPYC).", "Together these used 19 vCPU-hours."]}}